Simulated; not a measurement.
{"formula": "TlBe2(BO3)F2", "space_group": "R32", "property": "electronic permittivity and Born charges", "method": {"name": "HSE06 perturbation theory, with the ions held, on the structure from r²SCAN", "program": "dft", "known_error": "In our tests of HSE06 on 19 crystals without moments, the electronic permittivity was typically 2% from the measured one, and at worst 35% too low."}, "notes": ["The indices and the reflectance, at normal incidence, hold well below the gap and above the vibrations, and the polarisability is by Clausius and Mossotti's relation. A single permittivity is a mean over directions, and the single index and the reflectance follow from the mean electronic permittivity. The principal indices are listed lowest first, and the birefringence is their spread.", "Tensors have x along a and y in the plane of a and b, and a Born tensor is that of the atom at its site's listed position, with a row for each direction of the field.", "The structure's stability wasn't tested in HSE06.", "The values leave out spin–orbit coupling.", "The remaining notes are on the crystal's structure and ground state.", "The gap in r²SCAN is typically 20 to 30% too narrow, by our tests.", "With spin–orbit coupling a gap in r²SCAN is usually too narrow, so it needn't be nearer the real one than the gap without."], "values": {"electronic_permittivity": 2.59, "refractive_index": 1.61, "principal_refractive_indices": [1.574, 1.628, 1.628], "birefringence": 0.055, "reflectance_below_the_gap": 0.055, "electronic_polarisability_Å3_per_formula_unit": 9.27, "electronic_permittivity_tensor": [[2.65, 0, 0], [0, 2.65, 0], [0, 0, 2.48]], "born_charges_e": [{"site": "Tl", "mean": 1.63, "tensor": [[1.78, 0, 0], [0, 1.78, 0], [0, 0, 1.34]]}, {"site": "Be", "mean": 1.91, "tensor": [[1.9, 0.13, 0], [-0.13, 1.9, 0], [0, 0, 1.92]]}, {"site": "B", "mean": 2.12, "tensor": [[2.79, 0, 0], [0, 2.79, 0], [0, 0, 0.76]]}, {"site": "O", "mean": -1.68, "tensor": [[-2.35, 0, 0], [0, -1.64, -0.17], [0, -0.18, -1.04]]}, {"site": "F", "mean": -1.27, "tensor": [[-1.2, -0.03, 0], [0.03, -1.2, 0], [0, 0, -1.41]]}]}, "structure": {"cell": {"a": 4.439, "c": 19.669}, "sites": [["Tl", "3a", 0, 0, 0], ["Be", "6c", 0, 0, 0.195], ["B", "3b", 0, 0, 0.5], ["O", "9e", 0.3088, 0, 0.5], ["F", "6c", 0, 0, 0.273]], "relaxed_in": "r²SCAN", "starting_structure": "a measured one from the Crystallography Open Database"}, "ground_state": {"method": "r²SCAN", "program": "dft", "energy_above_hull_meV_per_atom": 0, "magnetic_order": "none"}, "notes_on_the_results": {"notes": ["The field's first k-mesh was too coarse, so HSE06's response is from a finer one."]}, "run_times": {"this_property": ["HSE06 single point (9 atoms, 25 k-points): 6 s on 16 vCPUs (AMD EPYC).", "HSE06 DFPT permittivity and Born charges with their ground state, 2 runs (9 atoms): 80 s (25 k-points) and 3.4 min (108 k-points) on 16 vCPUs (AMD EPYC).", "Together these used 77 vCPU-minutes."]}}